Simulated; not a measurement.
{"defect": "interstitial O", "place": "1.7 Å into the amorphous La₂O₃ from interface 2, amorphous La₂O₃ over amorphous SiO₂", "stack": "amorphous La₂O₃ on amorphous SiO₂", "series": ["interstitial O in a stack of amorphous La₂O₃ on amorphous SiO₂, by its depth at interface 2, amorphous La₂O₃ over amorphous SiO₂"], "model": "The clean cell has 195 atoms and is 11.0 × 11.0 Å in the plane. It repeats 13 Å of amorphous La₂O₃ and 13 Å of amorphous SiO₂, with no vacuum. The periodic stack has 13 Å of amorphous La₂O₃ and 13 Å of amorphous SiO₂, with two abrupt interfaces and no hydrogen. Both glasses were melted and quenched together, with walls to keep their cations from mixing, on the learned potential NEP89, and then annealed on the learned potential PET-MAD, while a restraint kept the layers from polarising along the normal. This one was chosen from 8 that r²SCAN relaxed, by their energies, gaps, built-in fields and odd coordinations. r²SCAN aged it by keeping whichever of 280 local disturbances lowered it, and relaxed its atoms and its period at a fixed area. It is one model of many possible local structures.", "method": "Plane-wave PAW DFT in our DFT code, with waves that fade out about a cutoff of 510 eV and end at 561, the one k-point (¼, ¼, ¼) and 0.01 eV of Gaussian smearing. The meta-GGA r²SCAN and the screened hybrid HSE06 each relaxed all the atoms, at a fixed lattice. The learned potential PET-MAD, which knows no charge, relaxed 78 starts near this site and proposed 32 forms. Rough neutral single points, and then the relaxed states' orbitals, suggested which charges could be stable with the Fermi level between about -1.6 and 5.3 eV on HSE06's scale below. No charge past ±4 was tried, nor past ±2 in a cell that differs from the clean one only by an O atom or an added H. r²SCAN relaxed the likeliest forms, and some that were built by rule, with the charge +2, +1, 0, −1 or −2. In each charge that it held, it also relaxed any new form among the lowest two that another learned potential found from those forms and 32 or more distortions. That search had two rounds, whose starts and forms are counted together, repeats included. The second had more and other distortions, and handed up to twice as many forms to r²SCAN. HSE06 relaxed the lowest of them and further starts, with the charge +2, +1, 0, −1 or −2. Each charge's lowest state was then solved again, in every functional, with a free spin and a search for lower electronic states. A charge counts only if it stays at the defect. Its periodic images are removed by this study's own solution of Komsa and Pasquarello's model, with a Gaussian charge and a fitted dipole between layers of calculated permittivity, lined up at the far atoms. As a check, HSE06 relaxed each state again in a cell of twice the area, without that search. A layer's band edges are calculated apart, in the same functional on a k-mesh, and lined up by the potential at its inner atoms. They are the bulk material's, and lack a thin layer's confinement, though a monolayer's are those of the lone sheet. A crystal's have r²SCAN's shift from spin–orbit coupling, which nothing else has, and a glass's lie in the tails of its bands. No energy has vibrations or temperature.", "known_errors": "Against 10 measured levels of dangling bonds at Si and SiC under SiO₂, HSE06 was 0.58 eV off on average (28% of the gap). That failed our check, as it did no better between like cases than predicting no change. On Si its +1/0 levels were on average 0.31 eV too low (28%), and its 0/−1 levels 0.13 eV too high (12%). On SiC those of a C adatom over a second-layer C, which may not be the measured centre, were 2.01 eV too high (62%). Against 46 measured levels of main-group defects in bulk crystals, placed in the middle of such stacks' channels, HSE06 gave a value for 43, and was 0.13 eV off on average (7% of the gap). That missed our marks, but beat predicting no change between like cases. Against 24 measured levels of transition metals placed likewise, HSE06 was 0.18 eV off on average (13% of the gap). That passed our check. Against 9 measured levels in insulators, which are less surely assigned, HSE06 gave a value for 7, and was 0.54 eV off on average (8% of the insulator's calculated gap), mostly too low. That missed our marks, but beat predicting no change between like cases. Against 36 measured valence offsets at insulators, HSE06 was 0.73 eV off on average (36% of their size), mostly too low. That missed our marks, but beat predicting no change between like cases. HSE06's isotropic hyperfine couplings were a median of 22% from 9 measured ones. That missed our marks, but beat predicting no change between like cases. A 4×4 k-mesh moved r²SCAN's formation energies of seven defects by up to 0.03 eV (about 1%) in a stack on Si that is 12 Å wide, and a Si vacancy's by 0.18 eV (about 5%) in one of 11 Å. The search for forms had one round unless the method says two, and it can miss a lower one, above all in a glass. After one round, a harder search put some charge over 0.1 eV lower in r²SCAN in 18 of 70 random defects, by 0.55 eV on average (19% of those formation energies) and up to 1.3. After two, a third round did so in 8 of 50 others, by 0.47 eV on average (23% of those formation energies) and up to 1.0. A state with fewer than two unpaired electrons had our DFT code's light search for lower electronic states, and its standard one lowered none of 180 such states. In 139 defects, VASP's r²SCAN levels on the same structures differed by 0.02 eV on average (0.8% of the first layer's HSE06 gap).", "notes": ["In charge +1 and 0 the atoms ended in different forms in HSE06 and r²SCAN, so part of their difference is one of structure.", "In HSE06's charge +2, +1 and 0 the added atom has displaced one of the stack's own, which leaves O137 as the interstitial. ", "In HSE06's charge −1 and −2 the added atom has pushed one of the stack's own over 2 Å away. The place given is the added atom's, and the trap may lie several Å from it.", "In a cell of twice the area, charge −2 relaxed to other bonds, which is part of its change there.", "In HSE06's charge +2, +1 and 0 the atoms that have moved or rebonded reach nearly or right across the cell, so that form may need its own periodic images. ", "The defect may have further levels in its own layer's wider gap, since a charge whose orbital lies in the bands of amorphous La₂O₃ can't be kept on it here."], "conventions": "Edges, levels and orbitals count from each functional's own valence edge of amorphous La₂O₃, where that layer comes nearest to the defect. A formation energy has the Fermi level there, and exchanges atoms with O₂ molecules. Atoms keep their numbers in the clean stack. The near atoms' places count from the defect's centre, with z across the layers. Each is at its periodic image nearest that, so a bond may cross the cell's edge. An IAO charge is an atom's charge in our DFT code's intrinsic atomic orbitals. A distortion includes any shift of whole layers against each other, which so small a cell can exaggerate.", "band_edges_eV": {"HSE06": {"amorphous La₂O₃": {"valence": 0.0, "conduction": 4.72}, "amorphous SiO₂": {"valence": -2.17, "conduction": 5.3}}, "HISS": {"amorphous La₂O₃": {"valence": 0.0, "conduction": 5.35}, "amorphous SiO₂": {"valence": -2.47, "conduction": 6.07}}, "TASK": {"amorphous La₂O₃": {"valence": 0.0, "conduction": 4.85}, "amorphous SiO₂": {"valence": -2.24, "conduction": 6.26}}, "r²SCAN": {"amorphous La₂O₃": {"valence": 0.0, "conduction": 3.73}, "amorphous SiO₂": {"valence": -2.04, "conduction": 4.32}}}, "lowest held charges as the Fermi level rises through the gap of amorphous La₂O₃": {"HSE06": ["+2", "+1", "0", "−2"], "HISS": ["+2", "+1", "0", "−2"], "TASK": ["+1", "0", "−2"], "r²SCAN": ["+1", "0", "−2"]}, "charge_transition_levels": [{"charges": "+2/+1", "eV": {"HSE06": 0.37, "HISS": 0.79, "TASK": -0.69}, "against amorphous La₂O₃": {"in the gap": ["HSE06", "HISS"], "under the valence edge": ["TASK"]}, "in_HSE06": {"both_charges_can_be_the_lowest": true, "mass_weighted_distortion_angstrom_root_u": 17.3, "note": "The two charges differ in their bonds, so the distortion and any relaxation energy include that rebonding, which may have a barrier.", "from the edges of amorphous La₂O₃, eV": {"over_valence": 0.37, "under_conduction": 4.35}, "from the edges of amorphous SiO₂, eV": {"over_valence": 2.55, "under_conduction": 4.93}}}, {"charges": "+1/0", "eV": {"HSE06": 0.9, "HISS": 1.28, "TASK": 0.27, "r²SCAN": 0.16}, "against amorphous La₂O₃": {"in the gap": ["HSE06", "HISS", "TASK", "r²SCAN"]}, "in_HSE06": {"both_charges_can_be_the_lowest": true, "mass_weighted_distortion_angstrom_root_u": 6.6, "note": "The two charges differ in their bonds, so the distortion and any relaxation energy include that rebonding, which may have a barrier.", "from the edges of amorphous La₂O₃, eV": {"over_valence": 0.9, "under_conduction": 3.83}, "from the edges of amorphous SiO₂, eV": {"over_valence": 3.07, "under_conduction": 4.4}, "at the fixed atoms of charge +1": {"vertical_level_eV": 2.62, "relaxation_energy_eV": 1.73}}}, {"charges": "0/−1", "eV": {"HSE06": 2.26, "HISS": 2.76, "TASK": 1.19, "r²SCAN": 1.2}, "against amorphous La₂O₃": {"in the gap": ["HSE06", "HISS", "TASK", "r²SCAN"]}, "in_HSE06": {"both_charges_can_be_the_lowest": false, "mass_weighted_distortion_angstrom_root_u": 28.5, "note": "The two charges differ in their bonds, so the distortion and any relaxation energy include that rebonding, which may have a barrier.", "from the edges of amorphous La₂O₃, eV": {"over_valence": 2.26, "under_conduction": 2.46}, "from the edges of amorphous SiO₂, eV": {"over_valence": 4.43, "under_conduction": 3.04}}}, {"charges": "0/−2", "eV": {"HSE06": 1.55, "HISS": 2.0, "TASK": 0.6, "r²SCAN": 0.72}, "against amorphous La₂O₃": {"in the gap": ["HSE06", "HISS", "TASK", "r²SCAN"]}, "in_HSE06": {"both_charges_can_be_the_lowest": true, "mass_weighted_distortion_angstrom_root_u": 24.2, "note": "The two charges differ in their bonds, so the distortion and any relaxation energy include that rebonding, which may have a barrier.", "from the edges of amorphous La₂O₃, eV": {"over_valence": 1.55, "under_conduction": 3.17}, "from the edges of amorphous SiO₂, eV": {"over_valence": 3.72, "under_conduction": 3.75}}}, {"charges": "−1/−2", "eV": {"HSE06": 0.84, "HISS": 1.24, "TASK": 0.01, "r²SCAN": 0.24}, "against amorphous La₂O₃": {"in the gap": ["HSE06", "HISS", "TASK", "r²SCAN"]}, "in_HSE06": {"both_charges_can_be_the_lowest": false, "mass_weighted_distortion_angstrom_root_u": 14.0, "note": "The two charges differ in their bonds, so the distortion and any relaxation energy include that rebonding, which may have a barrier.", "from the edges of amorphous La₂O₃, eV": {"over_valence": 0.84, "under_conduction": 3.88}, "from the edges of amorphous SiO₂, eV": {"over_valence": 3.01, "under_conduction": 4.46}, "at the fixed atoms of charge −1": {"vertical_level_eV": 3.0, "relaxation_energy_eV": 2.16}, "eV in a cell of twice the area": 0.79}}], "U = E(q+1) + E(q−1) − 2E(q), in eV, by q": {"+1": {"HSE06": 0.52, "HISS": 0.5, "TASK": 0.97}, "0": {"HSE06": 1.36, "HISS": 1.48, "TASK": 0.91, "r²SCAN": 1.04}, "−1": {"HSE06": -1.42, "HISS": -1.52, "TASK": -1.17, "r²SCAN": -0.96}}, "charge_states": [{"charge": "+2", "formation_energy_eV": {"HSE06": -1.69, "HISS": -2.55}, "in_HSE06": {"net_spin_moment_mu_B": 0, "atoms": [{"atom": "O196", "bonds_angstrom": {"Si104": 1.611, "Si122": 1.626}, "bond_angles_degrees": [129.5], "iao_charge": -0.91}, {"atom": "La8", "bonds_angstrom": {"O132": 2.298, "O153": 2.301, "O178": 2.386, "O66": 2.459, "O81": 2.713, "O56": 2.866}, "iao_charge": 1.11, "iao_charge_in_the_clean_stack": 1.1}, {"atom": "O168", "bonds_angstrom": {"La12": 2.256, "La3": 2.318, "La11": 2.438}, "bond_angles_degrees": [100.2, 116.1, 132.6], "iao_charge": -0.72, "iao_charge_in_the_clean_stack": -0.77}, {"atom": "O195", "bonds_angstrom": {"La16": 2.228, "La22": 2.327, "La3": 2.51}, "bond_angles_degrees": [101.5, 126.2, 132.2], "iao_charge": -0.71, "iao_charge_in_the_clean_stack": -0.72}, {"atom": "La10", "bonds_angstrom": {"O87": 2.278, "O56": 2.319, "O75": 2.4, "O86": 2.423, "O178": 2.487, "O81": 2.718}, "iao_charge": 1.08, "iao_charge_in_the_clean_stack": 1.1}, {"atom": "La16", "bonds_angstrom": {"O195": 2.228, "O76": 2.365, "O47": 2.404, "O55": 2.408, "O191": 2.634}, "iao_charge": 1.11, "iao_charge_in_the_clean_stack": 1.1}, {"atom": "O87", "bonds_angstrom": {"La32": 2.256, "La35": 2.262, "La10": 2.278}, "bond_angles_degrees": [111.4, 120.3, 124.8], "iao_charge": -0.65, "iao_charge_in_the_clean_stack": -0.69}, {"atom": "O137", "bonds_angstrom": {"O191": 1.417, "O39": 1.441, "La6": 2.578, "La2": 2.637}, "bond_angles_degrees": [75.0, 76.8, 84.1, 109.5, 124.7, 145.1], "iao_charge": -0.01, "iao_charge_in_the_clean_stack": -0.79}], "new_bonds_angstrom": {"La2–O137": 2.64, "La2–O160": 3.05, "La6–O176": 2.77, "La8–O81": 2.71, "La13–O184": 2.64, "La16–O191": 2.63, "La29–O191": 2.68, "La32–O86": 2.96, "O39–O137": 1.44, "Si104–O196": 1.61, "Si122–O196": 1.63, "O137–O191": 1.42}, "broken_bonds_angstrom": {"La8–O168": 3.75, "La8–O195": 4.0, "La10–O195": 3.81, "La16–O87": 3.6, "La16–O137": 3.53, "La22–O137": 5.04, "La27–O55": 3.31, "Si104–O191": 4.52, "Si122–O191": 4.0}, "largest_move_of_a_host_atom_angstrom": {"within 5 Å": 3.37, "beyond": 0.67}, "included_correction_for_periodic_images_eV": 0.01, "near_atoms_angstrom": {"O196": [0.05, 0.04, 0.07], "Si104": [-0.36, -0.67, -1.32], "Si122": [-0.32, 1.52, 0.62], "O138": [-0.09, -2.24, -1.11], "O59": [-1.95, -0.42, -1.57], "O68": [0.41, -0.03, -2.55], "O170": [-1.76, 1.5, 1.32], "O40": [-0.32, 2.64, -0.61], "O189": [0.77, 2.1, 1.65], "O57": [2.75, -0.54], "O53": [2.84, -1.16, 1.0], "Si112": [3.19, -0.48, -0.42], "O191": [0.01, -1.6, 3.09], "O37": [2.69, -1.57, -1.57], "La6": [1.54, -3.11, 1.27], "O137": [-0.69, -2.67, 2.48], "Si118": [-2.78, 0.68, -2.41], "La22": [0.91, 1.81, 4.15], "O39": [-0.25, -3.92, 3.05], "O75": [-3.79, 1.57, 3.12], "O86": [4.85, 1.82], "O76": [2.98, -3.11, 3.17], "O56": [3.08, 2.55, 3.68], "La32": [4.8, -1.91, 2.2], "O195": [1.74, 0.01, 5.37], "La16": [1.76, -2.18, 4.97], "La2": [-2.87, -3.79, 3.47], "O87": [4.98, -0.81, 4.16], "La10": [5.06, 1.46, 4.19], "O132": [1.12, 3.23, 5.93], "O55": [0.28, -3.37, 6.46], "La11": [-0.67, 2.49, 7.31], "O47": [3.44, -2.03, 6.68], "La8": [3.36, 3.53, 6.36], "O66": [2.55, -5.28, 5.58], "La35": [-5.23, -2.16, 5.79], "La3": [2.98, 0.14, 7.55], "O178": [4.6, 1.52, 6.64], "O81": [-5.38, 4.01, 4.95], "O168": [1.15, 1.28, 8.38], "La12": [0.01, 0.26, 10.05], "O153": [3.24, 4.48, 8.46]}}}, {"charge": "+1", "formation_energy_eV": {"HSE06": -1.32, "HISS": -1.76, "r²SCAN": -0.58}, "in_HSE06": {"net_spin_moment_mu_B": 1, "atoms": [{"atom": "O196", "bonds_angstrom": {"Si104": 1.603, "Si122": 1.621}, "bond_angles_degrees": [129.2], "iao_charge": -0.91}, {"atom": "O137", "bonds_angstrom": {"O191": 1.309, "La29": 2.572, "La6": 2.692, "La2": 2.995}, "bond_angles_degrees": [79.5, 84.7, 87.5, 103.0, 117.6, 166.9], "iao_charge": -0.18, "iao_charge_in_the_clean_stack": -0.79}, {"atom": "O191", "bonds_angstrom": {"O137": 1.309, "La16": 2.887}, "bond_angles_degrees": [133.8], "iao_charge": -0.23, "iao_charge_in_the_clean_stack": -0.91}, {"atom": "La8", "bonds_angstrom": {"O153": 2.301, "O132": 2.312, "O178": 2.397, "O66": 2.437, "O81": 2.552, "O56": 2.895}, "iao_charge": 1.08, "iao_charge_in_the_clean_stack": 1.1}, {"atom": "O168", "bonds_angstrom": {"La12": 2.341, "La3": 2.498, "La19": 2.591, "La11": 2.682}, "bond_angles_degrees": [90.8, 93.7, 101.4, 107.5, 120.2, 135.8], "iao_charge": -0.77, "iao_charge_in_the_clean_stack": -0.77}, {"atom": "O195", "bonds_angstrom": {"La16": 2.237, "La22": 2.402, "La3": 2.49}, "bond_angles_degrees": [100.1, 125.3, 130.4], "iao_charge": -0.73, "iao_charge_in_the_clean_stack": -0.72}, {"atom": "La10", "bonds_angstrom": {"O87": 2.276, "O56": 2.289, "O75": 2.386, "O86": 2.425, "O178": 2.472, "O81": 2.718}, "iao_charge": 1.05, "iao_charge_in_the_clean_stack": 1.1}, {"atom": "La16", "bonds_angstrom": {"O195": 2.237, "O47": 2.319, "O76": 2.373, "O55": 2.382, "O191": 2.887}, "iao_charge": 1.08, "iao_charge_in_the_clean_stack": 1.1}], "new_bonds_angstrom": {"La2–O137": 3.0, "La6–O176": 2.83, "La8–O81": 2.55, "La16–O191": 2.89, "La18–O55": 3.13, "La19–O168": 2.59, "La32–O86": 2.81, "La32–O194": 2.94, "La34–O62": 2.55, "Si104–O196": 1.6, "Si122–O196": 1.62, "O137–O191": 1.31}, "broken_bonds_angstrom": {"La8–O168": 3.53, "La8–O195": 3.93, "La10–O195": 3.93, "La16–O87": 3.23, "La16–O137": 3.91, "La19–O177": 3.24, "La22–O137": 4.25, "La24–O62": 3.19, "La27–O55": 3.51, "La33–O58": 3.37, "Si104–O191": 4.52, "Si122–O191": 3.67}, "largest_move_of_a_host_atom_angstrom": {"within 5 Å": 3.2, "beyond": 0.66}, "hirshfeld_spins": {"O137": 0.48, "O191": 0.46}, "hyperfine_couplings_MHz": [{"atom": "O137", "isotope": "O-17", "isotropic": -45.5, "principal_values": [-226.5, 42.9, 47.3]}, {"atom": "O191", "isotope": "O-17", "isotropic": -43.7, "principal_values": [-214.2, 38.9, 44.1]}, {"atom": "La16", "isotope": "La-139", "isotropic": 6.3, "principal_values": [3.3, 3.5, 12.2]}, {"atom": "La2", "isotope": "La-139", "isotropic": -2.9, "principal_values": [-6.8, -6.7, 4.9]}], "localised_orbitals": [{"eV": 1.86, "spin": "down", "filling": 0.0, "share_on_the_near_atoms": 0.92, "largest_shares": {"O137": 0.46, "O191": 0.45}}], "included_correction_for_periodic_images_eV": 0.01, "near_atoms_angstrom": {"O196": [-0.02, 0.02, 0.02], "Si104": [-0.46, -0.69, -1.35], "Si122": [-0.42, 1.49, 0.59], "O138": [-0.2, -2.26, -1.15], "O68": [0.32, -0.06, -2.59], "O59": [-2.05, -0.41, -1.58], "O170": [-1.88, 1.44, 1.24], "O189": [0.67, 2.02, 1.66], "O40": [-0.39, 2.6, -0.64], "O57": [2.66, 0.91, -0.55], "O137": [-0.69, -1.73, 2.28], "O53": [2.71, -1.29, 0.99], "Si112": [3.08, -0.61, -0.42], "O191": [0.13, -1.13, 3.11], "O37": [2.58, -1.63, -1.62], "Si118": [-2.88, 0.68, -2.43], "La6": [1.39, -3.26, 1.51], "La29": [-2.26, 0.02, 3.32], "La22": [0.82, 1.77, 4.16], "O86": [4.78, 0.89, 1.8], "O75": [-3.89, 1.62, 3.11], "O56": [2.98, 2.38, 3.61], "O76": [2.98, -3.13, 3.25], "La2": [-2.61, -3.73, 3.43], "La16": [1.97, -2.07, 5.12], "O195": [1.61, 0.07, 5.66], "O87": [4.81, -0.86, 4.19], "La10": [4.98, 1.41, 4.16], "O132": [1.11, 3.35, 5.81], "O55": [0.32, -3.3, 6.33], "La11": [-0.74, 2.65, 7.15], "La8": [3.37, 3.53, 6.24], "O47": [3.55, -1.95, 6.81], "O66": [2.72, -5.22, 5.56], "O178": [4.56, 1.48, 6.6], "La3": [3.02, 0.25, 7.7], "O81": [5.48, 3.98, 4.87], "O168": [1.37, 1.88, 8.63], "La12": [0.09, 0.5, 10.02], "O153": [3.49, 4.45, 8.35], "La19": [1.49, 4.22, 9.74]}}, "higher_forms_without_the_electronic_search": {"r²SCAN": [{"eV_higher": 0.05, "net_spin_moment_mu_B": 1, "new_bonds_angstrom": {"La6–O176": 2.7, "La8–O81": 2.64, "La16–O191": 2.84, "La22–O191": 2.61, "La29–O191": 2.62, "La32–O86": 2.87, "Si104–O196": 1.61, "Si122–O196": 1.63, "O137–O191": 1.34}, "broken_bonds_angstrom": {"La8–O168": 3.43, "La8–O195": 3.7, "La20–O73": 3.43, "La22–O137": 3.87, "Si104–O191": 4.54, "Si122–O191": 3.38}}, {"eV_higher": 1.76, "net_spin_moment_mu_B": 1, "new_bonds_angstrom": {"La6–O176": 2.83, "La16–O196": 3.11, "La30–O196": 3.14, "O53–O196": 1.43}}]}}, {"charge": "0", "formation_energy_eV": {"HSE06": -0.42, "HISS": -0.48, "r²SCAN": -0.42}, "in_HSE06": {"net_spin_moment_mu_B": 0, "atoms": [{"atom": "O196", "bonds_angstrom": {"Si104": 1.6, "Si122": 1.622}, "bond_angles_degrees": [128.6], "iao_charge": -0.91}, {"atom": "La8", "bonds_angstrom": {"O132": 2.316, "O153": 2.317, "O66": 2.386, "O178": 2.457, "O81": 2.542, "O56": 2.818}, "iao_charge": 1.08, "iao_charge_in_the_clean_stack": 1.1}, {"atom": "O168", "bonds_angstrom": {"La12": 2.315, "La3": 2.525, "La19": 2.561, "La11": 2.719}, "bond_angles_degrees": [90.9, 93.7, 102.7, 108.6, 118.9, 134.9], "iao_charge": -0.77, "iao_charge_in_the_clean_stack": -0.77}, {"atom": "O195", "bonds_angstrom": {"La16": 2.249, "La22": 2.362, "La3": 2.405}, "bond_angles_degrees": [102.6, 120.7, 135.0], "iao_charge": -0.71, "iao_charge_in_the_clean_stack": -0.72}, {"atom": "La10", "bonds_angstrom": {"O87": 2.258, "O56": 2.295, "O75": 2.379, "O86": 2.404, "O178": 2.521, "O81": 2.762}, "iao_charge": 1.04, "iao_charge_in_the_clean_stack": 1.1}, {"atom": "La16", "bonds_angstrom": {"O195": 2.249, "O76": 2.34, "O47": 2.387, "O55": 2.394, "O191": 2.622}, "iao_charge": 1.08, "iao_charge_in_the_clean_stack": 1.1}, {"atom": "O87", "bonds_angstrom": {"La10": 2.258, "La35": 2.269, "La32": 2.302}, "bond_angles_degrees": [112.3, 116.2, 118.7], "iao_charge": -0.66, "iao_charge_in_the_clean_stack": -0.69}, {"atom": "O137", "bonds_angstrom": {"O191": 1.459, "La29": 2.382, "La6": 2.542, "La2": 2.62}, "bond_angles_degrees": [78.7, 79.1, 94.2, 109.0, 115.4, 153.1], "iao_charge": -0.39, "iao_charge_in_the_clean_stack": -0.79}], "new_bonds_angstrom": {"La2–O137": 2.62, "La8–O81": 2.54, "La16–O191": 2.62, "La19–O168": 2.56, "La32–O86": 2.82, "La32–O194": 2.93, "La34–O62": 2.59, "Si104–O196": 1.6, "Si122–O196": 1.62, "O137–O191": 1.46}, "broken_bonds_angstrom": {"La8–O168": 3.6, "La8–O195": 3.8, "La10–O195": 3.83, "La16–O87": 3.21, "La16–O137": 3.88, "La19–O177": 3.28, "La22–O137": 4.39, "La24–O62": 3.16, "La27–O55": 3.21, "La32–O188": 3.18, "La33–O58": 3.46, "Si104–O191": 4.76, "Si122–O191": 3.94}, "largest_move_of_a_host_atom_angstrom": {"within 5 Å": 3.48, "beyond": 0.63}, "included_correction_for_periodic_images_eV": 0.0, "near_atoms_angstrom": {"O196": [0.0, 0.0, 0.0], "Si104": [-0.49, -0.7, -1.36], "Si122": [-0.4, 1.46, 0.59], "O138": [-0.27, -2.26, -1.15], "O68": [0.28, -0.09, -2.61], "O59": [-2.07, -0.38, -1.58], "O170": [-1.86, 1.41, 1.23], "O189": [0.69, 1.96, 1.66], "O40": [-0.38, 2.58, -0.64], "O57": [2.66, 0.97, -0.59], "O53": [2.71, -1.21, 0.97], "Si112": [3.07, -0.55, -0.45], "O137": [-0.91, -1.88, 2.42], "O37": [2.57, -1.59, -1.64], "O191": [0.08, -1.33, 3.33], "La6": [1.2, -3.02, 1.6], "Si118": [-2.89, 0.71, -2.43], "La29": [-2.11, -0.04, 3.34], "La22": [0.88, 1.73, 4.15], "O75": [-3.84, 1.59, 3.11], "O86": [4.8, 0.89, 1.81], "O56": [3.04, 2.38, 3.65], "O76": [2.95, -3.08, 3.27], "La32": [4.71, -1.91, 2.13], "La2": [-2.5, -3.68, 3.47], "La16": [1.91, -2.03, 5.08], "O195": [1.74, 0.14, 5.66], "O87": [4.77, -0.87, 4.19], "La10": [5.03, 1.37, 4.16], "O132": [1.15, 3.31, 5.84], "O55": [0.5, -3.42, 6.42], "La11": [-0.75, 2.61, 7.12], "La8": [3.43, 3.5, 6.21], "O47": [3.54, -1.95, 6.82], "La35": [-5.1, -2.08, 5.73], "O66": [2.78, -5.31, 5.53], "La3": [3.05, 0.24, 7.68], "O178": [4.7, 1.45, 6.66], "O81": [-5.48, 4.0, 4.85], "O168": [1.36, 1.85, 8.65], "La12": [0.08, 0.49, 10.01], "O153": [3.48, 4.43, 8.32], "La19": [1.49, 4.18, 9.7]}}, "higher_forms_without_the_electronic_search": {"HSE06": [{"eV_higher": 0.1, "net_spin_moment_mu_B": 0, "new_bonds_angstrom": {"La6–O176": 2.78, "La8–O81": 3.05, "La16–O191": 2.6, "La22–O191": 2.44, "La29–O191": 2.5, "Si104–O196": 1.61, "Si122–O196": 1.63, "O137–O191": 1.45}, "broken_bonds_angstrom": {"La22–O137": 3.82, "Si104–O191": 4.65, "Si122–O191": 3.41}}], "r²SCAN": [{"eV_higher": 0.23, "net_spin_moment_mu_B": 0, "new_bonds_angstrom": {"La9–O170": 2.38, "La10–O195": 2.94, "La21–O196": 2.57, "La29–O196": 2.58, "La33–O170": 2.62, "Si122–O196": 1.61, "O170–O193": 1.47}, "broken_bonds_angstrom": {"La29–O170": 4.71, "Si122–O170": 4.34}}, {"eV_higher": 0.79, "net_spin_moment_mu_B": 0, "new_bonds_angstrom": {"La10–O195": 2.81, "La16–O191": 2.68, "La22–O191": 2.69, "La33–O170": 2.58, "O57–Si122": 1.66, "Si104–O196": 1.62, "Si122–O196": 1.63, "O137–O191": 1.48}, "broken_bonds_angstrom": {"La20–O73": 3.35, "La21–O75": 3.9, "La22–O137": 3.8, "La32–O159": 3.57, "La33–O58": 3.36, "Si104–O191": 4.53, "Si122–O170": 3.87, "Si122–O191": 3.72}}, {"eV_higher": 1.28, "net_spin_moment_mu_B": 0, "new_bonds_angstrom": {"La6–O176": 2.74, "La8–O81": 2.88, "La9–O49": 2.92, "La16–O191": 2.62, "La22–O191": 2.47, "La29–O191": 2.5, "Si104–O196": 1.67, "Si112–O196": 1.96, "Si122–O196": 1.73, "O137–O191": 1.48}, "broken_bonds_angstrom": {"La8–O168": 3.26, "La20–O73": 3.34, "La22–O137": 3.83, "La33–O58": 3.37, "Si104–O191": 4.7, "Si112–O159": 2.88, "Si122–O191": 3.4}}, {"eV_higher": 2.23, "net_spin_moment_mu_B": 0, "new_bonds_angstrom": {"La6–O176": 2.84, "La8–O81": 2.82, "La22–O196": 2.61, "La32–O86": 3.1, "Si122–O196": 1.67, "O189–O196": 1.48}, "broken_bonds_angstrom": {"La8–O168": 3.29, "La22–O137": 3.22, "La30–O176": 3.16, "La33–O58": 3.28, "Si122–O189": 2.42}}, {"eV_higher": 2.31, "net_spin_moment_mu_B": 0, "new_bonds_angstrom": {"La22–O196": 2.45, "Si122–O196": 1.82, "O189–O196": 1.53}, "broken_bonds_angstrom": {"La22–O189": 3.16, "La26–O40": 3.56}}]}}, {"charge": "−1", "in_HSE06": {"net_spin_moment_mu_B": 1, "atoms": [{"atom": "O196", "bonds_angstrom": {"Si122": 1.607, "La29": 2.545, "La21": 2.623}, "bond_angles_degrees": [89.1, 118.9, 137.9], "iao_charge": -0.89}, {"atom": "O170", "bonds_angstrom": {"La9": 2.277, "La21": 2.309, "La33": 2.502}, "bond_angles_degrees": [105.7, 119.3, 132.3], "iao_charge": -0.51, "iao_charge_in_the_clean_stack": -0.9}, {"atom": "O193", "bonds_angstrom": {"La2": 2.34, "La9": 2.397, "La26": 2.593, "La33": 2.607}, "bond_angles_degrees": [94.8, 101.5, 103.7, 109.3, 121.0, 121.7], "iao_charge": -0.56, "iao_charge_in_the_clean_stack": -0.72}, {"atom": "La29", "bonds_angstrom": {"O71": 2.337, "O137": 2.375, "O75": 2.383, "O58": 2.387, "O196": 2.545, "O194": 2.829}, "iao_charge": 1.08, "iao_charge_in_the_clean_stack": 1.1}, {"atom": "Si122", "bonds_angstrom": {"O189": 1.601, "O196": 1.607, "O191": 1.643, "O40": 1.666}, "bond_angles_degrees": [105.2, 107.5, 108.4, 110.1, 111.8, 113.9], "iao_charge": 1.71, "iao_charge_in_the_clean_stack": 1.7}], "new_bonds_angstrom": {"La9–O170": 2.28, "La21–O196": 2.62, "La29–O196": 2.54, "La33–O170": 2.5, "Si122–O196": 1.61}, "broken_bonds_angstrom": {"La29–O170": 4.58, "Si122–O170": 4.37}, "largest_move_of_a_host_atom_angstrom": {"within 5 Å": 2.97, "beyond": 0.21}, "hirshfeld_spins": {"O170": 0.49, "O193": 0.41}, "hyperfine_couplings_MHz": [{"atom": "O170", "isotope": "O-17", "isotropic": -75.3, "principal_values": [-243.9, 8.4, 9.7]}, {"atom": "O193", "isotope": "O-17", "isotropic": -79.2, "principal_values": [-222.5, -7.7, -7.4]}, {"atom": "La21", "isotope": "La-139", "isotropic": 182.8, "principal_values": [164.2, 165.0, 219.2]}, {"atom": "La2", "isotope": "La-139", "isotropic": 102.5, "principal_values": [79.5, 79.8, 148.3]}], "localised_orbitals": [{"eV": 2.58, "spin": "down", "filling": 0.0, "share_on_the_near_atoms": 0.52, "largest_shares": {"O170": 0.44, "O193": 0.37}}], "included_correction_for_periodic_images_eV": 0.03, "near_atoms_angstrom": {"O191": [0.03, -0.06, 0.11], "Si104": [-0.44, -0.63, -1.33], "Si122": [-0.3, 1.44, 0.68], "O59": [-2.01, -0.26, -1.5], "O68": [0.36, 0.1, -2.5], "O40": [-0.43, 2.48, -0.62], "O138": [-0.23, -2.21, -1.34], "O196": [-1.67, 1.35, 1.51], "O189": [0.87, 2.06, 1.58], "O57": [2.77, 1.01, -0.48], "O53": [2.77, -1.17, 1.11], "Si112": [3.16, -0.5, -0.29], "O37": [2.64, -1.54, -1.5], "O137": [0.37, -1.15, 3.3], "La6": [1.13, -2.9, 1.66], "Si118": [-2.89, 0.79, -2.34], "La29": [-1.89, -0.43, 3.31], "O194": [-3.45, -1.32, 1.12], "La21": [-4.24, 1.14, 1.03], "La26": [-0.49, 4.68, 1.53], "O75": [-3.81, 0.98, 3.43], "O58": [-1.11, 0.79, 5.21], "O170": [-4.08, 3.3, 1.82], "La33": [-2.93, 3.14, 4.04], "O71": [-2.79, -1.92, 4.87], "La2": [-2.71, -4.0, 3.6], "O193": [-2.93, 5.07], "La9": [-4.38, 5.04, 0.37]}}, "change of HSE06's formation energy in a cell of twice the area, eV": -0.05, "higher_forms_without_the_electronic_search": {"HSE06": [{"eV_higher": 0.03, "net_spin_moment_mu_B": 1, "new_bonds_angstrom": {"La8–O81": 2.49, "La9–O170": 2.55, "La10–O170": 2.89, "La19–O168": 2.58, "La21–O196": 2.62, "La29–O196": 2.57, "La32–O86": 2.64, "La32–O194": 2.9, "La33–O170": 2.52, "La34–O62": 2.7, "Si122–O196": 1.6}, "broken_bonds_angstrom": {"La8–O168": 3.53, "La8–O195": 3.48, "La10–O195": 3.6, "La19–O177": 3.23, "La29–O170": 4.42, "La33–O58": 3.5, "Si122–O170": 4.85}}], "r²SCAN": [{"eV_higher": 0.06, "net_spin_moment_mu_B": 1, "new_bonds_angstrom": {"La2–O191": 2.46, "La6–O191": 2.46, "La8–O81": 2.73, "La22–O196": 2.52, "La26–O196": 2.79, "La29–O191": 2.3, "La30–O196": 2.45, "Si104–O189": 1.61, "Si122–O196": 1.61}, "broken_bonds_angstrom": {"La8–O168": 3.33, "La22–O189": 4.48, "La26–O189": 4.88, "La29–O194": 3.2, "La30–O189": 4.14, "La33–O58": 3.37, "Si104–O191": 3.93, "Si122–O191": 4.06}}, {"eV_higher": 0.92, "net_spin_moment_mu_B": 1, "new_bonds_angstrom": {"La2–O137": 2.37, "La6–O196": 2.99, "La8–O81": 2.68, "La10–O195": 2.86, "La17–O89": 2.6, "La18–O55": 2.81, "La22–O196": 2.55, "La29–O196": 2.42, "La35–O178": 2.81, "Si122–O196": 1.66}, "broken_bonds_angstrom": {"La8–O168": 3.17, "La8–O178": 3.5, "La14–O76": 3.45, "La16–O137": 4.31, "La17–O142": 3.25, "La22–O137": 5.16, "La24–O62": 3.24, "La26–O193": 3.48, "La27–O55": 3.58, "La33–O58": 3.82, "O40–Si122": 2.96}}, {"eV_higher": 1.0, "net_spin_moment_mu_B": 1, "new_bonds_angstrom": {"La2–O137": 2.97, "La6–O176": 2.78, "La8–O81": 2.7, "La22–O196": 2.37, "La29–O196": 2.25, "La32–O86": 3.1, "Si122–O196": 1.77}, "broken_bonds_angstrom": {"La8–O168": 3.47, "La8–O195": 3.38, "La20–O73": 3.41, "La22–O137": 4.11, "La33–O58": 3.41}}]}}, {"charge": "−2", "formation_energy_eV": {"HSE06": 2.68, "HISS": 3.53}, "in_HSE06": {"net_spin_moment_mu_B": 0, "atoms": [{"atom": "O196", "bonds_angstrom": {"Si122": 1.61, "La29": 2.585, "La21": 2.625}, "bond_angles_degrees": [90.2, 117.4, 138.5], "iao_charge": -0.9}, {"atom": "La8", "bonds_angstrom": {"O132": 2.307, "O66": 2.344, "O153": 2.348, "O178": 2.575, "O81": 2.612, "O56": 2.675, "O195": 3.131}, "iao_charge": 1.07, "iao_charge_in_the_clean_stack": 1.1}, {"atom": "O168", "bonds_angstrom": {"La12": 2.296, "La3": 2.525, "La19": 2.563, "La11": 2.818}, "bond_angles_degrees": [90.7, 93.2, 103.7, 107.9, 119.9, 134.2], "iao_charge": -0.77, "iao_charge_in_the_clean_stack": -0.77}, {"atom": "La19", "bonds_angstrom": {"O74": 2.375, "O184": 2.388, "O153": 2.412, "O48": 2.49, "O168": 2.563, "O131": 2.631}, "iao_charge": 1.16, "iao_charge_in_the_clean_stack": 1.16}, {"atom": "O177", "bonds_angstrom": {"La7": 2.164, "La4": 2.375, "La28": 2.526}, "bond_angles_degrees": [90.0, 118.3, 136.7], "iao_charge": -0.69, "iao_charge_in_the_clean_stack": -0.7}, {"atom": "La29", "bonds_angstrom": {"O71": 2.319, "O75": 2.326, "O58": 2.365, "O137": 2.393, "O196": 2.585, "O194": 3.006}, "iao_charge": 1.07, "iao_charge_in_the_clean_stack": 1.1}, {"atom": "O170", "bonds_angstrom": {"La21": 2.189, "La9": 2.247, "La33": 2.443}, "bond_angles_degrees": [110.3, 111.4, 119.8], "iao_charge": -0.65, "iao_charge_in_the_clean_stack": -0.9}, {"atom": "La33", "bonds_angstrom": {"O73": 2.387, "O128": 2.399, "O170": 2.443, "O75": 2.449, "O193": 2.467, "O81": 2.722, "O41": 3.019}, "iao_charge": 1.12, "iao_charge_in_the_clean_stack": 1.1}], "new_bonds_angstrom": {"La8–O81": 2.61, "La9–O170": 2.25, "La19–O168": 2.56, "La21–O196": 2.62, "La29–O196": 2.59, "La32–O86": 2.82, "La33–O170": 2.44, "La34–O62": 2.72, "Si122–O196": 1.61}, "broken_bonds_angstrom": {"La8–O168": 3.5, "La19–O177": 3.27, "La29–O170": 4.6, "La33–O58": 3.68, "Si122–O170": 4.68}, "largest_move_of_a_host_atom_angstrom": {"within 5 Å": 3.18, "beyond": 0.55}, "included_correction_for_periodic_images_eV": 0.08, "near_atoms_angstrom": {"O191": [0.04, -0.05, 0.1], "Si104": [-0.44, -0.64, -1.32], "Si122": [-0.26, 1.47, 0.65], "O59": [-2.02, -0.28, -1.5], "O68": [0.35, 0.05, -2.53], "O40": [-0.39, 2.45, -0.68], "O138": [-0.25, -2.22, -1.31], "O196": [-1.64, 1.42, 1.48], "O189": [0.91, 2.09, 1.56], "O57": [2.77, 1.01, -0.51], "O53": [2.76, -1.18, 1.04], "Si112": [3.14, -0.5, -0.35], "O37": [2.61, -1.53, -1.56], "O137": [0.42, -1.14, 3.31], "La6": [1.22, -2.94, 1.67], "Si118": [-2.89, 0.77, -2.35], "La29": [-1.82, -0.31, 3.39], "O194": [-3.51, -1.35, 1.13], "La21": [-4.21, 1.17, 0.99], "O75": [-3.71, 1.04, 3.47], "O128": [-0.67, 3.63, 3.69], "O58": [-0.97, 0.71, 5.35], "O56": [3.19, 2.58, 3.65], "O170": [-4.45, 3.15, 1.88], "O71": [-2.74, -1.79, 4.93], "La33": [-3.05, 3.37, 3.87], "O195": [2.3, 0.5, 5.52], "O193": [-2.8, 5.26, 2.3], "La9": [-4.32, 4.98, 0.58], "O132": [1.1, 3.33, 5.79], "La11": [-0.8, 2.59, 6.97], "O73": [-2.84, 3.16, 6.24], "O41": [-2.27, -5.11, 5.33], "La8": [3.38, 3.37, 6.2], "O66": [2.8, -5.47, 5.51], "La3": [3.11, 0.24, 7.72], "O81": [-5.39, 4.09, 5.05], "O178": [4.91, 1.37, 6.75], "O168": [1.36, 1.83, 8.61], "La28": [-0.38, -3.78, 8.59], "O184": [-0.46, 4.68, 8.29], "La12": [0.06, 0.51, 9.95], "O153": [3.44, 4.39, 8.31], "O131": [1.73, -4.23, 9.34], "La19": [1.44, 4.17, 9.65], "La4": [-2.16, 4.57, 9.95], "O74": [-0.27, 3.02, 10.82], "O177": [-0.76, -4.76, 10.89], "O48": [2.94, 5.17, 11.37], "La7": [-1.23, -4.01, 12.86]}}, "change of HSE06's formation energy in a cell of twice the area, eV": -0.1, "higher_forms_without_the_electronic_search": {"r²SCAN": [{"eV_higher": 0.7, "net_spin_moment_mu_B": 0, "new_bonds_angstrom": {"La6–O176": 2.81, "La8–O81": 2.54, "La9–O170": 2.27, "La16–O39": 2.77, "La21–O196": 2.58, "La29–O196": 2.63, "La32–O86": 2.64, "La32–O194": 2.89, "La33–O170": 2.45, "Si122–O137": 1.66, "Si122–O196": 1.63}, "broken_bonds_angstrom": {"La6–O137": 3.26, "La8–O168": 3.63, "La8–O195": 3.74, "La16–O87": 3.41, "La16–O137": 3.38, "La19–O177": 3.24, "La20–O73": 3.58, "La21–O159": 3.23, "La26–O39": 3.98, "La29–O170": 4.52, "La30–O176": 3.22, "La32–O188": 3.26, "La33–O58": 3.76, "O40–Si122": 3.02, "Si122–O170": 4.96}}, {"eV_higher": 1.1, "net_spin_moment_mu_B": 0, "new_bonds_angstrom": {"La2–O137": 2.27, "La6–O196": 2.91, "La8–O81": 2.63, "La10–O195": 2.8, "La17–O89": 2.58, "La18–O55": 2.66, "La22–O196": 2.53, "La29–O196": 2.42, "La35–O178": 2.8, "Si122–O196": 1.66}, "broken_bonds_angstrom": {"La8–O168": 3.31, "La8–O178": 3.5, "La14–O76": 3.59, "La16–O137": 4.54, "La17–O142": 3.16, "La22–O137": 5.1, "La24–O62": 3.28, "La26–O193": 3.41, "La27–O55": 3.65, "La29–O194": 3.3, "La33–O58": 4.05, "O40–Si122": 2.96}}, {"eV_higher": 1.72, "net_spin_moment_mu_B": 0, "new_bonds_angstrom": {"La2–O137": 3.01, "La6–O176": 2.92, "La8–O81": 2.79, "La22–O196": 2.33, "La29–O196": 2.24, "Si122–O196": 1.73}, "broken_bonds_angstrom": {"La8–O168": 3.41, "La22–O137": 4.07, "La33–O58": 3.36}}]}}], "to_add_to_HSE06's_formation_energies_eV": {"with O from amorphous SiO₂ that is in equilibrium with the element Si": 4.29}, "charges_tried_and_not_held": {"r²SCAN": {"+2": "the charge or a change of bonds went elsewhere in the stack"}}, "agreement_of_the_functionals": {"formation_energies_of_one_sign": "5 of 5"}, "run_times": ["r²SCAN relaxation in our DFT code, 2 runs (195 to 196 atoms): 94 to 330 s each on 16 vCPUs (AMD EPYC, AMD EPYC 9755).", "search of the defect's forms with the learned potential PET-MAD, 2 runs (196 atoms): 236 to 251 s each on 16 vCPUs (AMD EPYC, Intel Xeon).", "r²SCAN single point with a search for lower states in our DFT code (195 atoms): 114 s on 16 vCPUs (AMD EPYC).", "r²SCAN rough single points on the proposed forms in our DFT code, 8 runs (196 atoms): 128 to 159 s each on 16 vCPUs (AMD EPYC 9755, Intel Xeon 6975P-C).", "r²SCAN relaxation in our DFT code, 31 runs (195 to 196 atoms): 12 to 33 s each on one H100.", "relaxations with a learned potential, and not DFT, 8 runs (196 atoms): 12 to 19 s each on one shared H100.", "r²SCAN single point with a search for lower states in our DFT code, 5 runs (196 atoms): 12 to 13 s each on one H100.", "HSE06 relaxation in our DFT code (195 atoms): 438 s on 16 vCPUs (AMD EPYC).", "HSE06 single point with a search for lower states in our DFT code (195 atoms): 28 s on one H200.", "HSE06 relaxation in our DFT code, 15 runs (196 to 391 atoms): 21 to 122 s each on one H100.", "HSE06 single point with a search for lower states in our DFT code, 9 runs (196 atoms): 30 to 94 s each on one H100.", "HISS single point with a search for lower states in our DFT code, 5 runs (196 atoms): 43 to 50 s each on one H100.", "HISS single point with a search for lower states in our DFT code (195 atoms): 43 s on one H200.", "TASK single point with a search for lower states in our DFT code, 5 runs (196 atoms): 12 s each on one H100.", "TASK single point with a search for lower states in our DFT code (195 atoms): 116 s on 16 vCPUs (AMD EPYC)."]}